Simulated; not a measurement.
{"formula": "CsAu2PSe4", "space_group": "I222", "property": "effective masses", "method": {"name": "r²SCAN+rVV10 without spin–orbit coupling or phonons, as the bare bands' conductivity masses, averaged over each edge's carriers at 300 K", "program": "The DFT code and BoltzTraP2 26.3.1", "known_error": "In our tests against HSE06 with spin–orbit coupling, r²SCAN's mean masses were 8% off for the electrons of 12 semiconductors and 13% off for the holes of nine, which were mostly too light."}, "notes": ["A carrier's mass is the harmonic mean over directions.", "The distance to the next band is the least at one k-point, among the states within 0.1 eV of the edge.", "Spin–orbit coupling on its heavy atoms can change the masses markedly.", "Coordinates of k are in the reciprocal axes of the conventional cell.", "The remaining notes are on the crystal's structure and ground state.", "The gap in r²SCAN+rVV10 is typically 20 to 30% too narrow, by our tests."], "values": {"electron_mass_mₑ": 0.88, "electron_masses_by_direction_mₑ": {"along c": 0.66, "along b": 0.76, "along a": 1.7}, "electron_density_of_states_mass_mₑ": 1.3, "effective_density_of_conduction_states_at_300_K_per_cm3": 3.8e+19, "conduction_bottom_at": "near k = (0.17, 0, 1)", "distance_to_the_next_conduction_band_eV": 0.99, "hole_mass_mₑ": 0.68, "hole_masses_by_direction_mₑ": {"along b": 0.46, "along c": 0.57, "along a": 2.1}, "hole_density_of_states_mass_mₑ": 0.83, "effective_density_of_valence_states_at_300_K_per_cm3": 1.9e+19, "valence_top_at": "zone-boundary point k = (0, 0, 1)", "distance_to_the_next_valence_band_eV": 0.3}, "structure": {"cell": {"a": 6.383, "b": 8.347, "c": 8.972}, "sites": [["Cs", "2a", 0, 0, 0], ["Au", "4j", 0, 0.5, 0.1663], ["P", "2c", 0, 0, 0.5], ["Se", "8k", 0.1875, 0.165, 0.3557]], "relaxed_in": "r²SCAN+rVV10", "starting_structure": "a calculated one from the Alexandria database"}, "ground_state": {"method": "r²SCAN+rVV10", "program": "dft", "energy_above_hull_meV_per_atom": 48, "magnetic_order": "none"}, "run_times": {"this_property": ["r²SCAN+rVV10 single point with band energies, 2 runs (8 atoms, 45 k-points): 19 s (bands at 26 k-points) and 38 s (bands at 51 k-points) on 4 vCPUs (Intel Xeon).", "r²SCAN+rVV10 single point with band energies, 4 runs (8 atoms, 45 k-points): from 16 s (bands at 251 k-points) to 39 s (bands at 320 k-points) on 16 vCPUs (Intel Xeon), summing to 93 s.", "BoltzTraP2, band interpolation and Boltzmann transport (8 atoms, 3 bands, 512 irreducible k-points): 16 s on 4 vCPUs (Intel Xeon).", "Together these used 30 vCPU-minutes."]}}